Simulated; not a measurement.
{"material": "amorphous SiO₂/largely crystalline HfO₂ with an oxide layer of Ra, at 3.6×10¹⁴ cations/cm²", "family": "thinner and thicker dipole layers between amorphous silica and largely crystalline hafnia", "design": {"dopant": "Ra", "codopant": null, "share": 50, "cations": 4}, "added_cations_1e14_per_cm2": {"Ra": 3.63}, "method": "Learned potentials made this structure. NEP89 quenched the two films, and PET-MAD relaxed them, and then, with every mass set to 25 u, melted the middle of the stack at 5000 K, held it at 3200 K for 4.5 ps, cooled it to 1400 K in 9 ps and then to 100 K, and relaxed it. r²SCAN at 500 eV (PAW, Γ point, dipole correction) then relaxed it for up to 12 steps, towards 0.12 eV/Å. Atoms tagged 0 stayed where the potentials put them, and those tagged 2 moved as one body. The undoped stacks' and crystalline oxides' values were calculated beforehand in the DFT code, with the same PAW files. A threshold shift is the vacuum step of a blank, which is the same stack with a layer of HfO₂, less this stack's. The blank's layer has as many cations as this one. What HSE06 adds to the blank is taken from a blank with eight. No cell was tested for whether bonds still join the silica to the hafnia.", "check_against_measurements": "At this dose the method failed its check. With La, Al and Y, mean shifts from the blank were 0.165 V off, where predicting no shift gives 0.166, though the three came out in the measured order. From the stack with no layer, which wasn't the check's zero, they were 0.05 V off. The measured values were interpolated or scaled from other doses, and the other elements and quantities are unchecked at this one. No measured shift was compared for Ra.", "limits": "There is no silicon channel, gate metal or fixed charge, and the layer was put at the interface by hand. The potentials have no explicit long-range electrostatics. PET-MAD's energies favour large dipoles more than r²SCAN's do, so it probably exaggerates differences between layers. The slab's free faces can set its gap. The melt's height is fixed by an assumed volume for each oxide, which the added thickness mostly repeats.", "note": "This is one small glass. Its step scatters from glass to glass by 0.6 to 1.2 V, depending on the layer, so only the mean of many is a prediction. A state's shares are as the DFT code divides it among the atoms, and another division would give other shares.", "zero_of_the_shifts": "The blank only adds HfO₂ to HfO₂, which should shift nothing, yet its vacuum step lies 0.21 ± 0.05 V from that of the stack with no layer, for an unknown cause. So the zero of these shifts is unsure by about that much, and those from the blank were mostly more negative than the measured ones.", "threshold_shift_of_all_cells_V": {"mean": -0.875, "standard_error": 0.082, "cells": 128, "mean_from_the_stack_with_no_layer": -0.662}, "r2SCAN": {"vacuum_step_hafnia_less_silica_eV": -0.432, "slab_gap_eV": 4.196, "highest_filled_state_shares": {"O": 0.92, "Si": 0.0, "Hf": 0.03, "Ra": 0.05}, "lowest_empty_state_shares": {"O": 0.65, "Si": 0.14, "Hf": 0.12, "Ra": 0.1}, "threshold_shift_V": -0.567, "largest_force_left_eV_per_angstrom": 0.748, "dopants": {"Ra": {"effective_coordination_number": 4.95, "oxygen_bond_angstrom": 2.712, "share_of_its_oxygens_on_Si": 0.44, "share_of_its_oxygens_on_Hf": 0.94}}, "Si_O_Si_bridges": 44, "oxygens_on_one_Si": 8, "O_O_bonds": 0}, "structure_from_the_learned_potentials": {"cell_angstrom": [10.5, 10.5, 28.0], "elements": "O O Si O O O O Si Si O O Si O O O Si O O Si Si Si O O Si O O O Si O O Si Si O O O O O Si Si O O O Si Si O O Si O O Si O O O O O O O O O Si O Si Si O O O O Si Si O O Si O Hf O Hf O Hf Hf O O Hf Hf O O O O Hf O O O O O O O Hf O Hf O Hf O Hf O O Hf O O Hf O O O Hf O Hf O O O O O Hf O O O Hf O O O O Hf Hf O Hf Hf Hf O O O Hf O O O O O Hf O O Ra Ra Ra Ra O O", "tags": "01110100010100111001001000001100110001001010111011101010000110101111011111221112112122221122211211111212211122222222111112111212122112122221122211111111", "positions_angstrom": [[2.293, 9.936, 7.077], [8.236, 2.674, 11.462], [4.807, 7.363, 12.014], [3.957, 6.465, 13.101], [10.026, 10.475, 7.282], [8.773, 7.211, 12.932], [7.614, 9.796, 5.974], [3.198, 8.731, 6.483], [0.568, 2.601, 8.55], [4.025, 1.183, 12.331], [9.346, 1.275, 5.185], [4.408, 10.422, 11.35], [1.461, 1.271, 8.558], [9.196, 4.045, 5.317], [7.617, 6.968, 10.286], [6.368, 6.093, 9.705], [8.255, 9.174, 11.512], [6.15, 9.936, 8.129], [1.002, 10.329, 7.977], [7.139, 3.846, 11.649], [3.392, 6.002, 7.359], [3.493, 7.612, 7.636], [6.356, 7.388, 12.592], [0.441, 7.893, 5.683], [5.853, 1.203, 6.167], [0.282, 7.858, 7.324], [1.754, 5.787, 7.426], [6.083, 5.442, 6.625], [5.047, 6.717, 10.52], [5.821, 0.249, 10.675], [0.398, 6.431, 8.135], [9.341, 2.633, 6.106], [6.639, 4.591, 10.284], [3.798, 3.159, 10.521], [2.081, 8.043, 5.411], [0.166, 2.857, 7.008], [4.703, 9.292, 6.001], [2.96, 4.25, 9.658], [6.062, 10.117, 6.513], [10.09, 9.16, 5.101], [2.462, 5.333, 10.794], [6.029, 2.026, 8.628], [4.115, 5.056, 14.092], [9.2, 10.286, 5.877], [0.884, 9.466, 9.361], [1.561, 3.731, 9.095], [2.061, 9.38, 10.47], [9.614, 5.577, 7.539], [9.786, 0.706, 11.756], [4.306, 2.782, 12.016], [9.89, 2.479, 9.614], [6.267, 6.156, 8.068], [3.017, 4.862, 15.274], [4.55, 5.86, 6.158], [3.346, 10.301, 10.146], [10.116, 6.56, 5.171], [7.469, 5.895, 5.851], [5.995, 3.833, 6.628], [8.076, 2.392, 7.086], [6.519, 0.577, 9.251], [4.429, 8.975, 12.157], [9.087, 5.544, 5.962], [9.037, 1.532, 10.606], [3.85, 4.76, 8.329], [2.58, 7.833, 10.432], [0.779, 7.098, 12.21], [8.08, 0.678, 9.613], [1.538, 6.675, 10.868], [6.465, 2.39, 7.11], [5.059, 10.298, 16.868], [0.379, 6.5, 9.718], [7.769, 7.684, 11.739], [4.698, 4.976, 17.351], [8.178, 0.439, 18.753], [4.634, 0.562, 20.889], [8.126, 1.823, 22.468], [7.963, 9.972, 17.028], [1.023, 6.064, 18.857], [2.862, 3.932, 17.208], [6.372, 2.974, 22.897], [5.644, 5.106, 14.594], [6.304, 8.662, 17.203], [9.872, 4.409, 21.366], [9.88, 2.926, 15.374], [4.634, 5.811, 20.884], [9.879, 0.533, 22.842], [1.123, 0.567, 20.885], [4.628, 7.071, 22.465], [1.013, 4.997, 17.108], [6.647, 7.081, 18.493], [9.882, 8.224, 22.895], [8.13, 8.539, 21.082], [4.631, 8.538, 21.077], [9.753, 7.001, 18.535], [7.748, 4.773, 12.797], [4.627, 1.823, 22.468], [6.319, 9.813, 19.187], [4.427, 6.431, 18.698], [6.375, 4.622, 19.325], [6.137, 3.569, 17.734], [6.615, 1.844, 18.607], [1.124, 1.824, 22.467], [1.522, 9.71, 11.932], [1.123, 3.291, 21.075], [1.126, 7.074, 22.462], [4.519, 7.732, 17.174], [1.168, 10.007, 16.92], [10.061, 3.438, 17.234], [6.383, 0.533, 22.84], [4.626, 3.285, 21.073], [2.876, 5.782, 22.827], [9.879, 9.661, 21.369], [8.122, 5.817, 20.885], [2.875, 4.404, 21.363], [8.124, 3.29, 21.077], [1.118, 5.814, 20.882], [9.902, 4.525, 19.237], [2.922, 10.47, 19.09], [9.978, 9.741, 14.158], [10.133, 9.181, 12.363], [8.022, 4.244, 17.353], [2.876, 8.221, 22.893], [2.579, 7.242, 18.756], [4.757, 0.683, 18.63], [9.589, 1.732, 18.169], [6.377, 5.782, 22.841], [9.907, 9.918, 19.249], [6.376, 8.223, 22.899], [7.366, 6.251, 14.328], [6.382, 9.657, 21.371], [8.134, 0.566, 20.887], [1.029, 0.57, 18.509], [8.186, 5.776, 18.818], [6.375, 4.408, 21.368], [1.484, 2.45, 17.625], [9.874, 2.975, 22.895], [2.876, 0.532, 22.836], [8.128, 7.071, 22.469], [2.875, 2.973, 22.893], [2.821, 4.695, 19.117], [4.306, 2.445, 17.588], [1.129, 8.541, 21.071], [9.873, 5.783, 22.837], [2.88, 9.657, 21.368], [3.663, 3.788, 13.107], [5.891, 2.957, 12.195], [9.794, 8.271, 16.247], [0.107, 4.832, 13.61], [8.347, 1.203, 14.287], [3.144, 9.189, 15.467], [8.97, 5.835, 15.281], [6.966, 7.866, 15.495]]}, "structure_after_r2SCAN": {"cell_angstrom": [10.5, 10.5, 28.0], "elements": "O O Si O O O O Si Si O O Si O O O Si O O Si Si Si O O Si O O O Si O O Si Si O O O O O Si Si O O O Si Si O O Si O O Si O O O O O O O O O Si O Si Si O O O O Si Si O O Si O Hf O Hf O Hf Hf O O Hf Hf O O O O Hf O O O O O O O Hf O Hf O Hf O Hf O O Hf O O Hf O O O Hf O Hf O O O O O Hf O O O Hf O O O O Hf Hf O Hf Hf Hf O O O Hf O O O O O Hf O O Ra Ra Ra Ra O O", "tags": "01110100010100111001001000001100110001001010111011101010000110101111011111221112112122221122211211111212211122222222111112111212122112122221122211111111", "positions_angstrom": [[2.293, 9.936, 7.077], [8.25, 2.714, 11.444], [4.829, 7.292, 11.974], [3.923, 6.334, 12.924], [10.026, 10.475, 7.282], [8.702, 7.051, 13.047], [7.614, 9.796, 5.974], [3.198, 8.731, 6.483], [0.568, 2.601, 8.55], [3.931, 1.054, 12.204], [9.346, 1.275, 5.185], [4.431, 10.323, 11.247], [1.461, 1.271, 8.558], [9.196, 4.045, 5.317], [7.644, 6.875, 10.386], [6.406, 6.059, 9.711], [8.2, 9.096, 11.594], [6.15, 9.936, 8.129], [1.002, 10.329, 7.977], [7.01, 3.766, 11.605], [3.392, 6.002, 7.359], [3.493, 7.612, 7.636], [6.312, 7.319, 12.668], [0.441, 7.893, 5.683], [5.853, 1.203, 6.167], [0.282, 7.858, 7.324], [1.754, 5.787, 7.426], [6.083, 5.442, 6.625], [5.077, 6.682, 10.474], [5.872, 0.212, 10.673], [0.398, 6.431, 8.135], [9.341, 2.633, 6.106], [6.615, 4.517, 10.207], [3.731, 3.061, 10.405], [2.081, 8.043, 5.411], [0.166, 2.857, 7.008], [4.703, 9.292, 6.001], [2.946, 4.235, 9.63], [6.062, 10.117, 6.513], [10.09, 9.16, 5.101], [2.454, 5.32, 10.768], [6.029, 2.026, 8.628], [3.768, 4.966, 13.896], [9.2, 10.286, 5.877], [0.902, 9.44, 9.334], [1.538, 3.75, 9.068], [2.185, 9.354, 10.331], [9.614, 5.577, 7.539], [9.878, 0.721, 11.495], [4.223, 2.642, 11.894], [9.829, 2.589, 9.535], [6.267, 6.156, 8.068], [2.42, 4.952, 14.745], [4.55, 5.86, 6.158], [3.494, 10.203, 9.928], [10.116, 6.56, 5.171], [7.469, 5.895, 5.851], [5.995, 3.833, 6.628], [8.076, 2.392, 7.086], [6.516, 0.577, 9.242], [4.43, 8.89, 12.041], [9.087, 5.544, 5.962], [9.015, 1.606, 10.513], [3.85, 4.76, 8.329], [2.63, 7.793, 10.254], [0.799, 7.254, 12.049], [8.081, 0.702, 9.55], [1.582, 6.696, 10.78], [6.465, 2.39, 7.11], [4.395, 10.775, 16.284], [0.363, 6.468, 9.706], [7.762, 7.59, 11.874], [3.846, 5.543, 16.91], [7.4, 1.014, 18.063], [3.831, 1.117, 20.254], [7.323, 2.379, 21.832], [7.239, 10.371, 16.394], [0.249, 6.657, 18.278], [2.082, 4.433, 16.763], [5.569, 3.53, 22.261], [5.172, 4.82, 14.72], [5.594, 9.101, 16.75], [9.069, 4.964, 20.73], [9.623, 3.215, 14.823], [3.83, 6.367, 20.248], [9.076, 1.088, 22.207], [0.32, 1.122, 20.249], [3.825, 7.626, 21.83], [0.431, 5.632, 16.57], [5.72, 7.648, 18.155], [9.079, 8.78, 22.26], [7.326, 9.095, 20.446], [3.828, 9.094, 20.441], [8.93, 7.565, 18.094], [7.366, 4.714, 12.833], [3.824, 2.379, 21.833], [5.562, 10.337, 18.56], [3.607, 7.072, 18.136], [5.706, 5.065, 18.666], [5.289, 4.113, 16.992], [5.82, 2.367, 17.838], [0.321, 2.379, 21.831], [1.71, 9.786, 11.781], [0.32, 3.846, 20.44], [0.322, 7.63, 21.826], [3.811, 8.234, 16.51], [0.268, 10.774, 16.265], [9.327, 4.153, 16.529], [5.58, 1.088, 22.204], [3.823, 3.841, 20.438], [2.073, 6.337, 22.192], [9.076, 10.216, 20.733], [7.319, 6.372, 20.249], [2.072, 4.96, 20.727], [7.321, 3.845, 20.442], [0.315, 6.37, 20.246], [9.042, 5.08, 18.561], [2.12, 11.042, 18.42], [10.278, 9.758, 13.792], [10.233, 9.26, 12.023], [7.125, 4.937, 16.522], [2.073, 8.777, 22.258], [1.746, 7.906, 18.164], [3.996, 1.2, 17.965], [8.65, 2.342, 17.323], [5.574, 6.337, 22.206], [9.112, 10.541, 18.628], [5.573, 8.778, 22.263], [7.109, 5.976, 14.528], [5.579, 10.212, 20.735], [7.331, 1.121, 20.251], [0.211, 1.201, 17.913], [7.322, 6.354, 18.186], [5.572, 4.964, 20.732], [0.631, 3.108, 17.254], [9.071, 3.531, 22.26], [2.073, 1.088, 22.2], [7.325, 7.627, 21.834], [2.072, 3.528, 22.258], [2.006, 5.31, 18.625], [3.483, 2.942, 16.967], [0.326, 9.096, 20.436], [9.07, 6.338, 22.202], [2.076, 10.212, 20.733], [3.54, 3.627, 12.951], [5.813, 2.758, 12.016], [9.264, 8.581, 15.788], [-0.128, 4.872, 13.082], [8.381, 1.22, 14.228], [2.345, 9.964, 14.866], [8.919, 5.734, 15.164], [6.689, 7.624, 15.605]]}, "run_times": ["melt and quench of 2 cells with the learned potential PET-MAD, 64 runs (152 atoms): 1,861 to 4,522 s each on 4 vCPUs (AMD EPYC, Intel Xeon).", "r²SCAN relaxation, 128 runs (152 atoms): 225 to 1,373 s each on 16 vCPUs (AMD EPYC, Intel Xeon).", "HSE06 single point, 4 runs (152 atoms): 377 to 443 s each on 16 vCPUs (AMD EPYC)."]}